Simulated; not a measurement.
{"formula": "Cs3CePm3S8", "space_group": "R-3m", "property": "relaxed structure and formation energy", "method": {"name": "r²SCAN+rVV10", "program": "our DFT code", "known_error": "On compounds with a large volume per atom in our tests, it missed measured formation enthalpies by 0.06 eV per atom and volumes by 1.7% on average. Its competing phases and elements may have used any of our builds. Put on one zero, their energies agreed within 0.13 meV per atom in nine of ten, but about one magnetic run in fifty ended in another state."}, "notes": ["A learned potential took the relaxation's first steps, and DFT finished it. No distortion of lower symmetry was looked for, except any that an order of spins or orbitals brings, so the crystal may be unstable against one.", "The hull is built from a list of measured and predicted phases of these elements, in the same method. Most of those were relaxed by a learned potential and then loosely by DFT, which in a few left the potential's cell as it was.", "The density takes Pm's mass number as 145.", "A label such as S1 counts that element's sites, in the structure's order.", "The formation energy is relative to bcc Cs, fcc Ce, double hcp Pm and orthorhombic S₈.", "Our list of phases has no other structure of this formula, so none was compared.", "Pm is calculated as trivalent, with its 4f electrons held in the core, so their moment and levels are left out. Its PAW file is pslibrary's, regenerated with an added f projector that was set by agreement with VASP.", "Holding 4f in the core leaves false steps in formation energy from one lanthanide to the next. The energy above the hull mostly cancels these steps. r²SCAN leaves the 4f electron of trivalent Ce at the Fermi level, which can make an insulator a metal. A partly filled 4f shell has several states in r²SCAN, and a calculation can end in one that is up to 0.1 eV per atom above the lowest. A frozen 4f shell overstates the lanthanides' contraction. In our r²SCAN tests against measured cells, insulators' volumes were typically 2% too large with Pr or Nd and 1 to 2% too small with Dy to Tm, against 0.5% too large with Y, La or Lu.", "Promethium has no stable isotope, so this crystal is radioactive.", "The gap in r²SCAN+rVV10 is typically 20 to 30% too narrow, by our tests."], "caution": "Some of these results are doubtful; see the notes after them.", "values": {"formation_energy_eV_per_atom": -2.116, "energy_above_hull_meV_per_atom": 21, "band_gap_eV": 1.41, "gap_is_direct": true, "least_direct_gap_eV": 1.41, "density_g_per_cm3": 4.24, "volume_Å3_per_atom": 32.1, "magnetic_order_without_the_4f_moments_of_Pm": "none", "dimensions_of_bonding": 3, "is_polar": false, "nearest_neighbours_Å": {"Ce–S": 2.74, "Pm–S": 2.82, "Cs–S": 3.5}, "neighbours": {"Cs": "6 S at 3.50 Å", "Ce": "6 S at 2.74 Å [CeS₆ octahedron, angles 86 to 94°]", "Pm": "6 S (2 at 2.82 and 4 at 2.83 Å) [PmS₆ octahedron, angles 83 to 97°]", "S1": "3 Pm at 2.82 Å and 3 Cs at 3.50 Å", "S2": "1 Ce at 2.74 Å, 2 Pm at 2.83 Å and 2 Cs at 3.50 Å"}, "lowest_mixture_of_other_formulas": [{"formula": "CsPmS2", "space_group": "P6_3/mmc", "share_of_atoms": 0.762, "formation_energy_eV_per_atom": -2.147, "structure_is_by_analogy": true}, {"formula": "Ce3S5", "space_group": "Pnma", "share_of_atoms": 0.114, "formation_energy_eV_per_atom": -2.321, "structure_is_by_analogy": true}, {"formula": "CsCe2S6", "space_group": "Amm2", "share_of_atoms": 0.086, "formation_energy_eV_per_atom": -1.72, "structure_is_by_analogy": true}, {"formula": "CePm2S5", "space_group": "Pnma", "share_of_atoms": 0.038, "formation_energy_eV_per_atom": -2.309, "structure_is_from": "Alexandria"}], "energy_above_that_mixture_meV_per_atom": 21}, "structure": {"cell": {"a": 8.265, "c": 24.415}, "sites": [["Cs", "9d", 0.5, 0, 0.5], ["Ce", "3a", 0, 0, 0], ["Pm", "9e", 0.5, 0, 0], ["S", "6c", 0, 0, 0.2715], ["S", "18h", 0.1618, 0.8382, 0.0603]], "relaxed_in": "r²SCAN+rVV10", "before_relaxation": {"source": "a calculated one from the Alexandria database", "space_group": "R-3m", "cell": {"a": 8.345, "c": 24.6}, "sites": [["Cs", "9d", 0.5, 0, 0.5], ["Ce", "3a", 0, 0, 0], ["Pm", "9e", 0.5, 0, 0], ["S", "6c", 0, 0, 0.2721], ["S", "18h", 0.1619, 0.8381, 0.0594]]}}, "notes_on_the_results": {"notes": ["Through its 6 S, Ce shares edges with 6 Pm. Through its 6 S, Pm shares edges with 2 Ce and 4 Pm. That count leaves out Cs.", "No moments survive from a start with parallel spins.", "The band gap is direct, at the zone-boundary point k = (0, 0.5, 1). Here k is in the reciprocal axes of the conventional cell.", "Its Ce comes out tetravalent, with no moment, which is doubtful in a compound without N, O, F or Cl: in our tests Ce was trivalent in all 30 such compounds that had a gap and a measured structure, though most of their formulas ask for that. So the real crystal, if it exists, may have moments on Ce, and then a narrower gap or none, whatever the method's usual error."]}, "run_times": {"relaxation_and_ground_state": ["The learned potential PET-OMat, first guess at the structure, which DFT may not use (15 atoms): 6 s on 4 vCPUs (AMD EPYC).", "Our DFT code, r²SCAN+rVV10 single point, 2 runs (15 atoms): 26 s (25 k-points, spin-polarised) and 31 s (108 k-points) on 4 vCPUs (Intel Xeon).", "Our DFT code, r²SCAN+rVV10 relaxation (15 atoms, 25 k-points, 5 steps): 16 s on 16 vCPUs (Intel Xeon).", "Our DFT code, r²SCAN+rVV10 single point with band energies, 2 runs (15 atoms, 25 k-points): 11 s (bands at 29 k-points) and 12 s (bands at 25 k-points) on 16 vCPUs (Intel Xeon).", "Together these used 15 vCPU-minutes."]}}